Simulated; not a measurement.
{"formula": "KAs4O6I", "space_group": "P6/mmm", "property": "lattice thermal conductivity", "of": {"temperature_K": 600}, "method": {"name": "the phonons' Boltzmann equation with three-phonon, four-phonon and isotope scattering, and wave-like tunnelling between branches, on forces from r²SCAN+rVV10", "program": "The DFT code, phono3py 4.13 and FourPhonon 1.3, with our own scripts for the force constants", "known_error": "In our tests near 300 K, some in PBEsol, crystals that were too anharmonic for this method or had imaginary modes came out at 0.3 to 4 times the measured value."}, "notes": ["Wavevectors q are in the reciprocal axes of the conventional cell.", "The values leave out spin–orbit coupling.", "The remaining notes are on the crystal's structure and ground state.", "The gap in r²SCAN+rVV10 is typically 20 to 30% too narrow, by our tests."], "caution": "Some of these results are doubtful; see the notes after them.", "values": {"conductivity_W_per_m_K": null}, "structure": {"cell": {"a": 5.276, "c": 9.009}, "sites": [["K", "1a", 0, 0, 0], ["As", "4h", "1/3", "2/3", 0.2837], ["O", "6i", 0.5, 0, 0.1755], ["I", "1b", 0, 0, 0.5]], "relaxed_in": "r²SCAN+rVV10", "starting_structure": "a measured one from the Crystallography Open Database"}, "ground_state": {"method": "r²SCAN+rVV10", "program": "dft", "energy_above_hull_meV_per_atom": 0, "magnetic_order": "none"}, "notes_on_the_results": {"notes": ["The conductivity isn't settled, since at 600 K the calculated widths of its phonons are on average 8.7% of their frequencies, and we trust this perturbation theory only up to 8%. Without four-phonon scattering, whose calculated rates are unsure once they are so high, the mean width would be 4.5%. The fitted force constants give no imaginary phonon.", "Much of the heat would pass by tunnelling between modes, which this method overestimates in a crystal of weakly bound layers, chains or molecules. The solution itself came to 1.99 W/(m K), as a mean over directions. That and the figures below may be far off, and count as no values. In our tests, crystals that were too anharmonic mostly came out at 0.4 to 0.9 times their measured conductivities, but CuI at 4 times. The force constants were fitted to the forces in 62 randomly displaced supercells, with Born charges found by perturbation theory with r²SCAN.", "By direction, the solution came to 2.78 W/(m K) in the plane of a and b, and 0.39 along c. The lowest isn't settled, since much of it is tunnelling between modes, which this method overestimates across weakly bound layers or chains.", "The heat capacity is 2.14 MJ/(m³ K). In displacements as large as classical thermal motion's, the cubic forces are 21% of the harmonic ones. The strongest bonds set that figure, which says little of a loosely held atom. Over all the modes, most of which carry little heat, the phonons' widths are on average 8.7% of their frequencies, and would be 4.5% without four-phonon scattering. Four-phonon collisions make 31% of the scattering of those that carry the heat.", "Half of the heat is carried by phonons below 120 cm⁻¹, and nine tenths below 234, in a spectrum that reaches 789 and whose widest gap runs from 326 to 525. Half is carried by free paths of over 2.2 nm, in modes that hold 8.0% of the heat capacity. Half is carried by phonons that are faster than 3.0 km/s, and half by those that live longer than 0.82 ps. These medians follow whichever modes still carry the heat, so more scattering can raise them.", "By frequency, in steps of 100 cm⁻¹ from zero, the shares of the heat are 46, 33, 14, 1, 0 and 2%, with 4% above 600. By branch, counted from the lowest at each wavevector, the first 6 carry 5, 9, 15, 6, 4 and 2%, and the other 30 together 59%.", "These are the 8 modes with the largest shares of the heat on this mesh of 847 wavevectors, each with its number of equivalent wavevectors, its frequency, speed and lifetime, and their joint share: branch 3 at q = (1/11, 0, 0), ×6, 39 cm⁻¹, 5.2 km/s, 10 ps, 4.7%; branch 3 at q = (1/11, 0, 1/7), ×12, 40 cm⁻¹, 5.0 km/s, 6.5 ps, 4.6%; branch 3 at q = (0, 0, 1/7), ×2, 15 cm⁻¹, 2.8 km/s, 54 ps, 2.0%; branch 3 at q = (1/11, 0, 2/7), ×12, 43 cm⁻¹, 4.2 km/s, 2.9 ps, 1.1%; branch 2 at q = (1/11, 1/11, 1/7), ×12, 39 cm⁻¹, 2.9 km/s, 5.1 ps, 1.0%; branch 2 at q = (1/11, 1/11, 0), ×6, 38 cm⁻¹, 3.0 km/s, 7.4 ps, 0.8%; branch 2 at q = (1/11, 0, 0), ×6, 21 cm⁻¹, 2.6 km/s, 7.0 ps, 0.8%; branch 1 at q = (1/11, 0, 1/7), ×12, 19 cm⁻¹, 2.2 km/s, 5.2 ps, 0.7%. The modes nearest Γ also stand for the longer waves that the mesh misses, so their shares, and those of the lowest frequencies, depend on the mesh. The four-phonon rates are sampled at random, so the lifetime and share of a mode that is scattered mostly that way can be far off.", "It would be 53% higher without four-phonon scattering, the same with one isotope of each element, and 2% lower by relaxation times, which treat every collision as resisting the flow. Tunnelling between modes gives 24% of it, or 0.49 W/(m K), which is left out of the shares of the heat above. Our own correction for the longest sound waves, which phono3py's mesh samples poorly, gives 4% of the conductivity. In grains of 100 nm, whose walls scatter every phonon, it is 1.87 W/(m K), or 94% as much. Of the heat in those grains, tunnelling aside, half is carried below 129 cm⁻¹ and nine tenths below 237, and the lowest three branches carry 25%. Tunnelling isn't calculated again for the mean values without four-phonon scattering, with one isotope of each element and in grains, but is held at 0.49 W/(m K).", "By the fitted force constants, the lowest optical mode at Γ is 45 cm⁻¹, moving the atoms mostly perpendicular to c, with 76% of its kinetic energy on As and 24% on O; and the lowest mode of the waves that double the cell, at A, is 20 cm⁻¹, moving the atoms mostly perpendicular to c, with 57% of its kinetic energy on As, 25% on I and 18% on O. Under 40 cm⁻¹ the fit can be off by tens of cm⁻¹, and can hide a weak instability.", "At 600 K its phonons are strongly damped. Heat then also shifts their frequencies, which is left out, and can change the value by a third or more.", "In its harmonic spectrum, by frozen waves, a mode at Γ or on the zone's boundary is too soft, beside the calculation's noise, to be sure of its frequency or that it's real."]}, "run_times": {"this_property": ["Drawing of randomly displaced supercells: 1 s on 4 vCPUs (AMD EPYC).", "r²SCAN+rVV10 single point, 60 runs: from 8 s (36 atoms, 2×2×2 k-mesh) to 18 s (60 atoms, 2×2×2 k-mesh) on 16 vCPUs (AMD EPYC), summing to 12 min.", "r²SCAN+rVV10 single point, 6 runs (36 atoms, 6 k-points): 16 to 19 s each on 4 vCPUs (AMD EPYC), summing to 1.8 min.", "r²SCAN DFPT permittivity and Born charges with their ground state (12 atoms, 75 k-points, further k-points of its own for the field's response): 17 s on 16 vCPUs (AMD EPYC).", "phono3py and FourPhonon, phonon Boltzmann transport with three-phonon scattering and randomly sampled four-phonon processes, after a fit of force constants to given forces (12 atoms, 847 three-phonon q-points): 2.4 min on 16 vCPUs (Intel Xeon).", "Together these used 4.1 vCPU-hours."]}}